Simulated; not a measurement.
{"material": "Mo on Ga₂AsSb(110)", "family": "semiconductors under one contact", "design": {"semiconductor": "Ga2AsSb", "face": "(110)", "contact": "Mo"}, "name": "Mo on Ga₂AsSb(110)", "semiconductor": "Ga2AsSb", "semiconductor_face": "(110)", "contact": "Mo", "contact_structure": "bcc", "contact_space_group": "Im-3m", "spin": "none, so any magnetic order is left out", "terminating_element": null, "segregated_element": null, "method": "Periodic cells of alternating semiconductor and contact, each with two interfaces and its own orientation of the contact, which takes the strain. The learned potential PET-MAD chose each cell's endings and arrangement. Our DFT code then relaxed all but the semiconductor's middle in r²SCAN (PAW, 480 eV). A barrier joins r²SCAN's Fermi level to the bulk's HSE06 band edges through the electrostatic potential in that middle, with spin–orbit coupling in the valence edge. It and the interface energy are means of the cell's two interfaces. The interface energy is against the bulk semiconductor and the strained contact, whose strain energy is the learned potential's, at the chemical potentials given, which are in the middle of any range that is left free, and against the pure element for any added atoms. That with no reservoir has each cell at the potentials that favour it least, of those that the two crystals allow with the difference between the two mixed elements held as given. A relaxation has settled once its forces are under 0.12 eV/Å and the next step promises under 0.03 eV, or once they are under 0.35 eV/Å and two steps have gained under 0.03 eV.", "check_against_measurements": {"summary": "The calculated electron barriers were compared with 84 published values, for cleanly laid metals and a few silicides on 16 semiconductors, and their difference between two semiconductors under one contact was 0.42 eV off (root mean square), or 0.38 eV without two partly finished cases. Diamond, SiC, GaN and ZnO were then set aside, as their barriers had been 0.6 to 1.2 eV off in separate checks of changing the contact, and on the other eleven it was 0.30 eV off, against 0.58 eV for predicting none, with barriers that were 0.16 eV too low on average, and nearly 0.4 eV on ZnS, ZnTe and CdTe. The difference between two contacts on one III–V crystal was worse than predicting none, and so was that between two nitrides or other such compounds on Si or Ge. On Ge, counting a later comparison, six of the seven contacts that were calculated under 0.35 eV measure 0.49 to 0.60. The ordered alloys, InAs, GaSb, AlSb, AlP, BP, BAs, BeTe, CdSe, the polar faces of CdS, compound contacts on any of these but Si and Ge, hole barriers, interface energies and the effect of changing the face are unchecked.", "properties": {"electron barrier": {"bar": "missed, with an error in a change of 0.42 eV, against a bar of 0.40 and 1.50 for predicting no change, once two partly finished cases are counted", "least_change_taken_as_resolved": "0.45 eV"}}, "failed": {"a barrier's change between two contacts on one III–V crystal": "an error in a change of 0.22 eV, against a bar of 0.40 and 0.17 for predicting no change", "a barrier's change between two nitrides or other such compounds on Si or Ge": "an error in a change of 0.36 eV, against a bar of 0.40 and 0.26 for predicting no change"}}, "notes": ["arsenic's chemical potential is against its layers as r²SCAN relaxed them, which lie much further apart than in grey arsenic", "every interface is clean and at 0 K; the search lets the outer 3 to 4 Å of each crystal mix, which for a reactive metal can take up most or all of the contact, as that may be only 11 Å thick", "the search is short and can miss the lowest arrangement, and the barriers have no image lowering or band bending", "the k-mesh is shifted to leave out the zone's centre, so states at a band's very edge aren't sampled; a negative barrier means that the Fermi level lies in the band, and its size is rough", "VASP supplied the band edges' small steps from the k-mesh to the true extrema, and the spin–orbit shift", "the two mixed elements' chemical potentials differ as the energies of formation of GaAs and GaSb do, or as nearly as the contact allows", "Ga₂AsSb is an ordered crystal, which stands for the alloy with equal parts", "a parent compound's calculated gap is 0.2 to 0.4 eV too narrow, so this crystal's is probably narrower than the real alloy's"], "caution": "Some of these results are doubtful; see the notes after them.", "electron_barrier_eV": 0.06, "hole_barrier_eV": 0.36, "hse06_band_gap_eV": 0.41, "interface_energy_J_per_m2": 1.33, "interface_energy_with_no_reservoir_J_per_m2": 1.36, "values_are": "means over the cells", "cells_without_a_result": 0, "barrier_standard_error_eV": 0.08, "barrier_standard_error_is": "from the 0.14 eV by which such a contact's cells usually scatter", "chemical_potentials_against_the_elements_eV": {"Ga": -0.2, "As": -0.63, "Sb": -0.2, "Mo": 0.0}, "cells": [{"contact_face": "(211)", "contact_strains_percent": [3.3, -1.9], "area_angstrom2": 98.6, "formula": "As22Ga48Mo81Sb21", "electron_barrier_eV": 0.07, "hole_barrier_eV": 0.34, "interface_energy_J_per_m2": 1.44, "rough_electron_barriers_at_the_semiconductors_upper_and_lower_faces_from_the_field_in_its_middle_eV": [-0.09, 0.23], "depth_of_the_deepest_atom_whose_bonding_differs_from_the_bulks_angstrom": 4.0, "k_mesh": [4, 2, 1], "largest_force_eV_per_angstrom": 0.032, "relaxation_settled": true, "thickest_mixed_layer_angstrom": 0.3, "contact_atoms": 81, "contact_atoms_over_3.6_angstrom_from_the_semiconductors": 48, "structure_from_the_learned_potential": {"lattice_angstrom": [[4.176, 5.905, 0.0], [-12.527, 5.905, 0.0], [-3.476, 4.046, 35.859]], "species": ["Mo", "Mo", "Mo", "Mo", "Mo", "Mo", "Mo", "Mo", "Mo", "Mo", "Mo", "Mo", "Mo", "Mo", "Mo", "Mo", "Mo", "Mo", "Mo", "Mo", "Mo", "Mo", "Mo", "Mo", "Ga", "Ga", "Ga", "Ga", "Sb", "Ga", "Ga", "Ga", "As", "As", "As", "Ga", "Ga", "Ga", "Ga", "Sb", "Ga", "Sb", "Sb", "Sb", "As", "Ga", "As", "Ga", "As", "Ga", "As", "Ga", "Ga", "Sb", "Ga", "Sb", "Ga", "Sb", "Ga", "Sb", "As", "Ga", "As", "Ga", "As", "Ga", "As", "Ga", "Ga", "Sb", "Ga", "Sb", "Ga", "Sb", "Ga", "Sb", "As", "Ga", "As", "Ga", "As", "Ga", "As", "Ga", "Ga", "Sb", "Ga", "Sb", "Ga", "Sb", "Ga", "Sb", "As", "As", "As", "Ga", "Ga", "Ga", "As", "Ga", "Ga", "Sb", "Ga", "Sb", "Ga", "Sb", "Sb", "Ga", "As", "Mo", "As", "Ga", "Ga", "As", "Ga", "Ga", "Mo", "Mo", "Mo", "Mo", "Mo", "Mo", "Mo", "Mo", "Mo", "Mo", "Mo", "Mo", "Mo", "Mo", "Mo", "Mo", "Mo", "Mo", "Mo", "Mo", "Mo", "Mo", "Mo", "Mo", "Mo", "Mo", "Mo", "Mo", "Mo", "Mo", "Mo", "Mo", "Mo", "Mo", "Mo", "Mo", "Mo", "Mo", "Mo", "Mo", "Mo", "Mo", "Mo", "Mo", "Mo", "Mo", "Mo", "Mo", "Mo", "Mo", "Mo", "Mo", "Mo", "Mo", "Mo", "Mo"], "cartesian_positions_angstrom": [[-1.496, 4.512, -14.178], [-7.762, 7.456, -14.161], [1.104, 5.26, -14.12], [3.704, 6.002, -14.097], [-10.382, 6.735, -14.109], [-5.177, 8.208, -14.142], [-4.101, 3.777, -14.121], [-2.554, 8.955, -14.128], [-2.948, 6.48, -12.986], [-0.321, 7.193, -12.94], [-6.579, 10.13, -12.854], [-8.154, 4.932, -12.893], [-1.869, 2.032, -12.815], [0.751, 2.821, -12.814], [-5.525, 5.698, -12.823], [-9.194, 9.438, -12.873], [-3.225, 4.013, -11.658], [-9.49, 6.93, -11.635], [-0.703, 4.843, -11.609], [-12.161, 6.297, -11.511], [-5.9, 3.226, -11.57], [1.953, 5.452, -11.445], [-6.837, 7.59, -11.598], [-4.274, 8.34, -11.524], [-2.438, 6.539, -10.47], [-6.13, 10.811, -10.234], [-1.01, 2.491, -10.364], [-7.506, 5.34, -10.37], [0.289, 7.513, -10.267], [-4.871, 5.392, -10.027], [-8.581, 8.998, -10.304], [-10.978, 7.952, -9.7], [-8.882, 11.135, -9.353], [0.587, 4.372, -9.398], [-5.812, 8.573, -9.394], [-3.108, 9.018, -9.124], [-8.3, 5.462, -7.569], [-4.257, 5.714, -7.43], [0.206, 5.837, -7.291], [-2.05, 1.794, -7.48], [-8.439, 11.961, -7.02], [-10.31, 7.231, -7.262], [-2.13, 7.292, -7.327], [-6.34, 7.263, -7.162], [-8.351, 4.429, -5.22], [-6.264, 8.96, -5.22], [-4.176, 4.429, -5.22], [-6.264, 3.055, -5.22], [-8.351, 10.334, -5.22], [2.088, 3.055, -5.22], [0.0, 4.429, -5.22], [-2.088, 3.055, -5.22], [-8.351, 5.803, -3.132], [-6.264, 7.381, -3.132], [-4.176, 5.803, -3.132], [-2.088, 7.381, -3.132], [-8.351, 11.708, -3.132], [-10.439, 7.381, -3.132], [0.0, 5.803, -3.132], [-2.088, 1.476, -3.132], [-8.351, 4.429, -1.044], [-6.264, 8.96, -1.044], [-4.176, 4.429, -1.044], [-6.264, 3.055, -1.044], [-8.351, 10.334, -1.044], [2.088, 3.055, -1.044], [0.0, 4.429, -1.044], [-2.088, 3.055, -1.044], [-8.351, 5.803, 1.044], [-6.264, 7.381, 1.044], [-4.176, 5.803, 1.044], [-2.088, 7.381, 1.044], [-8.351, 11.708, 1.044], [-10.439, 7.381, 1.044], [0.0, 5.803, 1.044], [-2.088, 1.476, 1.044], [-8.351, 4.429, 3.132], [-6.264, 8.96, 3.132], [-4.176, 4.429, 3.132], [-6.264, 3.055, 3.132], [-8.351, 10.334, 3.132], [2.088, 3.055, 3.132], [0.0, 4.429, 3.132], [-2.088, 3.055, 3.132], [-8.351, 5.803, 5.22], [-6.264, 7.381, 5.22], [-4.176, 5.803, 5.22], [-2.088, 7.381, 5.22], [-8.351, 11.708, 5.22], [-10.439, 7.381, 5.22], [0.0, 5.803, 5.22], [-2.088, 1.476, 5.22], [-8.371, 10.26, 7.125], [-0.006, 4.487, 7.332], [-4.193, 4.39, 7.306], [2.046, 3.09, 7.29], [-2.08, 3.112, 7.291], [-6.231, 8.95, 7.318], [-8.328, 4.422, 7.436], [-2.124, 8.908, 7.375], [-8.428, 11.834, 8.948], [-10.27, 7.169, 9.16], [0.07, 5.999, 9.307], [-6.322, 7.232, 9.362], [-4.138, 5.679, 9.413], [-2.071, 1.74, 9.618], [-2.152, 7.427, 9.655], [-8.305, 5.306, 9.868], [-8.481, 9.978, 10.595], [-8.352, 7.593, 11.45], [-4.273, 4.249, 11.477], [-2.947, 9.252, 11.566], [-5.713, 8.451, 11.621], [-0.048, 5.119, 11.668], [-10.986, 6.939, 11.699], [2.889, 6.095, 11.755], [-8.844, 5.127, 12.586], [-1.01, 7.455, 12.694], [-2.577, 2.352, 12.662], [-6.147, 5.818, 12.749], [-9.915, 9.525, 12.758], [-3.583, 6.71, 12.778], [-7.216, 10.322, 12.775], [0.007, 2.91, 12.882], [1.269, 5.7, 13.909], [-7.583, 7.826, 13.946], [-1.37, 4.945, 13.956], [-3.907, 4.184, 14.017], [-4.959, 8.572, 14.057], [-6.57, 3.438, 14.068], [-0.261, 0.461, 14.063], [-10.144, 7.106, 14.08], [-2.745, 6.843, 15.253], [-0.133, 7.592, 15.236], [-5.372, 6.107, 15.262], [-7.953, 5.365, 15.269], [-9.031, 9.809, 15.258], [0.88, 3.167, 15.276], [-6.371, 10.536, 15.302], [-1.739, 2.411, 15.281], [-0.472, 5.14, 16.514], [-3.074, 4.399, 16.558], [2.128, 5.87, 16.559], [-6.731, 8.079, 16.561], [-5.68, 3.647, 16.578], [-9.328, 7.349, 16.554], [-4.115, 8.804, 16.582], [-11.962, 6.604, 16.565], [-0.83, 2.673, 17.857], [-3.434, 1.923, 17.862], [1.782, 3.412, 17.866], [-7.075, 5.617, 17.857], [-1.857, 7.092, 17.87], [-9.697, 4.874, 17.85], [-4.465, 6.355, 17.869], [-8.139, 10.038, 17.856], [3.017, 6.114, 19.138], [0.408, 5.374, 19.157], [-11.079, 6.854, 19.138], [-3.229, 9.067, 19.158], [-2.194, 4.637, 19.152], [-5.855, 8.312, 19.14], [-4.798, 3.901, 19.169], [-8.466, 7.581, 19.145], [-9.866, 9.544, 20.456], [0.044, 2.901, 20.449], [-7.27, 10.29, 20.432], [-3.588, 6.603, 20.496], [-2.549, 2.179, 20.461], [-6.191, 5.863, 20.465], [-0.987, 7.344, 20.469], [-8.813, 5.125, 20.407]]}, "structure_relaxed_in_r2scan": {"lattice_angstrom": [[4.176, 5.905, 0.0], [-12.527, 5.905, 0.0], [-3.398, 3.979, 35.797]], "species": ["Mo", "Mo", "Mo", "Mo", "Mo", "Mo", "Mo", "Mo", "Mo", "Mo", "Mo", "Mo", "Mo", "Mo", "Mo", "Mo", "Mo", "Mo", "Mo", "Mo", "Mo", "Mo", "Mo", "Mo", "Ga", "Ga", "Ga", "Ga", "Sb", "Ga", "Ga", "Ga", "As", "As", "As", "Ga", "Ga", "Ga", "Ga", "Sb", "Ga", "Sb", "Sb", "Sb", "As", "Ga", "As", "Ga", "As", "Ga", "As", "Ga", "Ga", "Sb", "Ga", "Sb", "Ga", "Sb", "Ga", "Sb", "As", "Ga", "As", "Ga", "As", "Ga", "As", "Ga", "Ga", "Sb", "Ga", "Sb", "Ga", "Sb", "Ga", "Sb", "As", "Ga", "As", "Ga", "As", "Ga", "As", "Ga", "Ga", "Sb", "Ga", "Sb", "Ga", "Sb", "Ga", "Sb", "As", "As", "As", "Ga", "Ga", "Ga", "As", "Ga", "Ga", "Sb", "Ga", "Sb", "Ga", "Sb", "Sb", "Ga", "As", "Mo", "As", "Ga", "Ga", "As", "Ga", "Ga", "Mo", "Mo", "Mo", "Mo", "Mo", "Mo", "Mo", "Mo", "Mo", "Mo", "Mo", "Mo", "Mo", "Mo", "Mo", "Mo", "Mo", "Mo", "Mo", "Mo", "Mo", "Mo", "Mo", "Mo", "Mo", "Mo", "Mo", "Mo", "Mo", "Mo", "Mo", "Mo", "Mo", "Mo", "Mo", "Mo", "Mo", "Mo", "Mo", "Mo", "Mo", "Mo", "Mo", "Mo", "Mo", "Mo", "Mo", "Mo", "Mo", "Mo", "Mo", "Mo", "Mo", "Mo", "Mo", "Mo"], "cartesian_positions_angstrom": [[-1.542, 4.585, -14.169], [-7.815, 7.525, -14.177], [1.056, 5.325, -14.124], [3.658, 6.061, -14.104], [-10.424, 6.81, -14.123], [-5.215, 8.276, -14.166], [-4.141, 3.858, -14.152], [-2.589, 9.023, -14.156], [-2.984, 6.57, -12.944], [-0.372, 7.277, -12.966], [-6.636, 10.191, -12.875], [-8.201, 4.99, -12.879], [-1.905, 2.079, -12.791], [0.69, 2.872, -12.797], [-5.556, 5.769, -12.8], [-9.244, 9.507, -12.844], [-3.234, 4.089, -11.681], [-9.546, 7.004, -11.656], [-0.717, 4.896, -11.602], [-12.15, 6.33, -11.528], [-5.901, 3.349, -11.578], [1.951, 5.504, -11.525], [-6.88, 7.736, -11.713], [-4.25, 8.466, -11.576], [-2.646, 6.476, -10.371], [-6.017, 10.804, -10.253], [-1.093, 2.544, -10.243], [-7.432, 5.473, -10.379], [0.217, 7.546, -10.301], [-4.792, 4.79, -9.62], [-8.599, 8.944, -10.189], [-11.001, 7.961, -9.661], [-8.844, 11.139, -9.39], [0.604, 4.399, -9.41], [-5.841, 8.519, -9.45], [-3.069, 9.046, -9.144], [-8.301, 5.414, -7.615], [-4.248, 5.683, -7.336], [0.185, 5.85, -7.325], [-2.048, 1.808, -7.495], [-8.454, 11.957, -7.039], [-10.31, 7.21, -7.238], [-2.142, 7.297, -7.324], [-6.339, 7.257, -7.184], [-8.351, 4.429, -5.22], [-6.264, 8.96, -5.22], [-4.176, 4.429, -5.22], [-6.264, 3.055, -5.22], [-8.351, 10.334, -5.22], [2.088, 3.055, -5.22], [0.0, 4.429, -5.22], [-2.088, 3.055, -5.22], [-8.351, 5.803, -3.132], [-6.264, 7.381, -3.132], [-4.176, 5.803, -3.132], [-2.088, 7.381, -3.132], [-8.351, 11.708, -3.132], [-10.439, 7.381, -3.132], [0.0, 5.803, -3.132], [-2.088, 1.476, -3.132], [-8.351, 4.429, -1.044], [-6.264, 8.96, -1.044], [-4.176, 4.429, -1.044], [-6.264, 3.055, -1.044], [-8.351, 10.334, -1.044], [2.088, 3.055, -1.044], [0.0, 4.429, -1.044], [-2.088, 3.055, -1.044], [-8.351, 5.803, 1.044], [-6.264, 7.381, 1.044], [-4.176, 5.803, 1.044], [-2.088, 7.381, 1.044], [-8.351, 11.708, 1.044], [-10.439, 7.381, 1.044], [0.0, 5.803, 1.044], [-2.088, 1.476, 1.044], [-8.351, 4.429, 3.132], [-6.264, 8.96, 3.132], [-4.176, 4.429, 3.132], [-6.264, 3.055, 3.132], [-8.351, 10.334, 3.132], [2.088, 3.055, 3.132], [0.0, 4.429, 3.132], [-2.088, 3.055, 3.132], [-8.351, 5.803, 5.22], [-6.264, 7.381, 5.22], [-4.176, 5.803, 5.22], [-2.088, 7.381, 5.22], [-8.351, 11.708, 5.22], [-10.439, 7.381, 5.22], [0.0, 5.803, 5.22], [-2.088, 1.476, 5.22], [-8.379, 10.26, 7.115], [-0.011, 4.478, 7.297], [-4.207, 4.388, 7.292], [2.042, 3.081, 7.294], [-2.086, 3.115, 7.291], [-6.242, 8.942, 7.327], [-8.345, 4.414, 7.415], [-2.14, 8.886, 7.41], [-8.439, 11.86, 8.939], [-10.274, 7.155, 9.148], [0.068, 5.969, 9.298], [-6.348, 7.226, 9.358], [-4.17, 5.691, 9.411], [-2.114, 1.753, 9.621], [-2.148, 7.404, 9.735], [-8.318, 5.29, 9.842], [-8.547, 9.983, 10.562], [-8.39, 7.61, 11.436], [-4.316, 4.263, 11.496], [-3.012, 9.289, 11.537], [-5.742, 8.473, 11.597], [0.078, 5.078, 11.644], [-11.023, 6.999, 11.691], [2.988, 6.15, 11.725], [-8.866, 5.192, 12.573], [-1.0, 7.4, 12.705], [-2.614, 2.352, 12.607], [-6.172, 5.887, 12.773], [-9.94, 9.568, 12.732], [-3.591, 6.732, 12.767], [-7.249, 10.366, 12.764], [-0.005, 2.929, 12.901], [1.301, 5.734, 13.94], [-7.552, 7.894, 13.933], [-1.345, 4.991, 13.949], [-3.866, 4.22, 14.01], [-4.917, 8.642, 14.013], [-6.513, 3.503, 14.043], [-0.251, 0.496, 14.055], [-10.133, 7.156, 14.068], [-2.713, 6.892, 15.241], [-0.102, 7.656, 15.231], [-5.322, 6.187, 15.248], [-7.93, 5.426, 15.26], [-8.992, 9.854, 15.252], [0.911, 3.216, 15.287], [-6.344, 10.585, 15.284], [-1.706, 2.46, 15.295], [-0.442, 5.184, 16.504], [-3.038, 4.449, 16.54], [2.155, 5.907, 16.529], [-6.69, 8.131, 16.508], [-5.633, 3.706, 16.535], [-9.289, 7.403, 16.525], [-4.063, 8.864, 16.54], [-11.922, 6.64, 16.533], [-0.802, 2.699, 17.835], [-3.41, 1.953, 17.844], [1.808, 3.436, 17.837], [-7.04, 5.658, 17.821], [-1.825, 7.135, 17.841], [-9.665, 4.905, 17.819], [-4.435, 6.388, 17.835], [-8.107, 10.09, 17.832], [3.06, 6.136, 19.095], [0.445, 5.397, 19.113], [-11.039, 6.877, 19.098], [-3.189, 9.081, 19.101], [-2.16, 4.654, 19.109], [-5.803, 8.342, 19.089], [-4.77, 3.927, 19.116], [-8.419, 7.602, 19.091], [-9.838, 9.554, 20.418], [0.073, 2.911, 20.41], [-7.235, 10.302, 20.387], [-3.565, 6.612, 20.452], [-2.532, 2.191, 20.409], [-6.167, 5.864, 20.414], [-0.965, 7.347, 20.43], [-8.784, 5.132, 20.349]]}}, {"contact_face": "(110)", "contact_strains_percent": [5.0, -4.5], "area_angstrom2": 98.6, "formula": "As25Ga49Mo82Sb24", "electron_barrier_eV": 0.11, "hole_barrier_eV": 0.3, "interface_energy_J_per_m2": 1.34, "rough_electron_barriers_at_the_semiconductors_upper_and_lower_faces_from_the_field_in_its_middle_eV": [0.23, -0.01], "k_mesh": [4, 4, 1], "largest_force_eV_per_angstrom": 0.086, "relaxation_settled": true, "thickest_mixed_layer_angstrom": 0.1, "contact_atoms": 82, "contact_atoms_over_3.6_angstrom_from_the_semiconductors": 49, "structure_from_the_learned_potential": {"lattice_angstrom": [[8.351, 5.905, 0.0], [-8.351, 5.905, 0.0], [2.684, -3.302, 38.516]], "species": ["Mo", "Mo", "Mo", "Mo", "Mo", "Mo", "Mo", "Mo", "Mo", "Mo", "Mo", "Mo", "Mo", "Mo", "Mo", "Mo", "Mo", "Mo", "Mo", "Mo", "Mo", "Mo", "Mo", "Mo", "Mo", "Mo", "Mo", "Mo", "As", "Ga", "Ga", "Sb", "Ga", "Ga", "Sb", "Sb", "Sb", "As", "Ga", "As", "Ga", "As", "As", "Ga", "Ga", "Ga", "Ga", "Ga", "Ga", "Sb", "Sb", "Sb", "Sb", "As", "Ga", "As", "Ga", "As", "Ga", "As", "Ga", "Ga", "Sb", "Ga", "Sb", "Ga", "Sb", "Ga", "Sb", "As", "Ga", "As", "Ga", "As", "Ga", "As", "Ga", "Ga", "Sb", "Ga", "Sb", "Ga", "Sb", "Ga", "Sb", "As", "Ga", "As", "Ga", "As", "Ga", "As", "Ga", "Ga", "Sb", "Ga", "Sb", "Ga", "Sb", "Ga", "Sb", "As", "As", "As", "As", "Ga", "Ga", "Ga", "Ga", "Ga", "Sb", "Ga", "Sb", "Ga", "Ga", "Sb", "Sb", "As", "Ga", "Ga", "As", "Ga", "As", "As", "Ga", "Mo", "Mo", "Mo", "Ga", "Mo", "Mo", "Mo", "Mo", "Mo", "Mo", "Mo", "Mo", "Mo", "Mo", "Mo", "Mo", "Mo", "Mo", "Mo", "Mo", "Mo", "Mo", "Mo", "Mo", "Mo", "Mo", "Mo", "Mo", "Mo", "Mo", "Mo", "Mo", "Mo", "Mo", "Mo", "Mo", "Mo", "Mo", "Mo", "Mo", "Mo", "Mo", "Mo", "Mo", "Mo", "Mo", "Mo", "Mo", "Mo", "Mo", "Mo", "Mo", "Mo", "Mo", "Mo"], "cartesian_positions_angstrom": [[6.184, 5.274, -16.101], [4.994, 7.822, -16.098], [-0.372, 1.485, -16.092], [3.18, 5.703, -16.064], [0.824, 10.731, -16.063], [-0.986, 8.649, -16.055], [-4.553, 4.46, -16.025], [-3.965, 9.051, -16.034], [1.416, 3.594, -16.035], [-2.771, 6.554, -16.018], [-1.559, 4.01, -16.022], [0.224, 6.114, -16.012], [-5.75, 6.948, -15.998], [2.004, 8.213, -15.968], [4.695, 5.492, -13.968], [6.476, 7.565, -13.973], [-0.657, 10.958, -13.924], [-1.254, 6.355, -13.918], [1.071, 1.234, -13.916], [-2.46, 8.925, -13.88], [3.541, 8.025, -13.869], [-3.087, 4.218, -13.845], [2.898, 3.417, -13.857], [2.313, 10.483, -13.795], [0.483, 8.464, -13.805], [-0.099, 3.792, -13.769], [1.707, 5.856, -13.733], [-4.227, 6.799, -13.668], [-1.818, 3.159, -11.944], [0.821, 11.096, -11.714], [3.396, 5.094, -11.717], [6.235, 5.824, -11.735], [-4.544, 5.085, -11.632], [-0.002, 5.52, -11.624], [2.038, 7.786, -11.616], [-6.057, 7.797, -11.613], [-2.269, 7.36, -11.588], [0.078, 10.312, -9.39], [-2.044, 3.198, -9.467], [4.116, 4.445, -9.358], [-2.096, 8.999, -9.488], [0.038, 4.531, -9.297], [-4.21, 4.402, -9.289], [2.072, 3.102, -9.264], [2.095, 8.92, -9.221], [-0.017, 11.691, -7.313], [4.216, 5.815, -7.29], [-4.169, 5.847, -7.269], [-0.025, 5.85, -7.235], [6.284, 7.408, -7.418], [-2.094, 7.438, -7.349], [-6.292, 7.346, -7.281], [2.104, 7.312, -7.228], [-4.176, 4.429, -5.22], [2.088, 8.96, -5.22], [0.0, 10.334, -5.22], [-2.088, 8.96, -5.22], [0.0, 4.429, -5.22], [-2.088, 3.055, -5.22], [4.176, 4.429, -5.22], [2.088, 3.055, -5.22], [-4.176, 5.803, -3.132], [2.088, 7.381, -3.132], [0.0, 11.708, -3.132], [-2.088, 7.381, -3.132], [0.0, 5.803, -3.132], [6.264, 7.381, -3.132], [4.176, 5.803, -3.132], [-6.264, 7.381, -3.132], [-4.176, 4.429, -1.044], [2.088, 8.96, -1.044], [0.0, 10.334, -1.044], [-2.088, 8.96, -1.044], [0.0, 4.429, -1.044], [-2.088, 3.055, -1.044], [4.176, 4.429, -1.044], [2.088, 3.055, -1.044], [-4.176, 5.803, 1.044], [2.088, 7.381, 1.044], [0.0, 11.708, 1.044], [-2.088, 7.381, 1.044], [0.0, 5.803, 1.044], [6.264, 7.381, 1.044], [4.176, 5.803, 1.044], [-6.264, 7.381, 1.044], [-4.176, 4.429, 3.132], [2.088, 8.96, 3.132], [0.0, 10.334, 3.132], [-2.088, 8.96, 3.132], [0.0, 4.429, 3.132], [-2.088, 3.055, 3.132], [4.176, 4.429, 3.132], [2.088, 3.055, 3.132], [-4.176, 5.803, 5.22], [2.088, 7.381, 5.22], [0.0, 11.708, 5.22], [-2.088, 7.381, 5.22], [0.0, 5.803, 5.22], [6.264, 7.381, 5.22], [4.176, 5.803, 5.22], [-6.264, 7.381, 5.22], [-0.074, 4.33, 7.239], [4.21, 4.418, 7.278], [-0.014, 10.343, 7.283], [-4.127, 4.463, 7.35], [2.099, 3.138, 7.23], [2.112, 9.067, 7.258], [-2.072, 8.951, 7.306], [-2.145, 2.87, 7.47], [-0.052, 5.794, 9.185], [2.103, 7.271, 9.15], [-0.067, 11.872, 9.223], [-6.275, 7.455, 9.266], [4.242, 5.776, 9.343], [-4.184, 5.859, 9.471], [-2.042, 7.481, 9.486], [6.21, 7.452, 9.808], [-0.027, 4.817, 11.52], [1.458, 2.679, 11.519], [-0.773, 8.669, 11.502], [0.59, 10.921, 11.514], [1.869, 7.992, 11.588], [3.522, 4.709, 11.626], [-4.191, 4.591, 11.621], [6.489, 7.063, 13.324], [2.262, 10.034, 13.352], [1.746, 5.424, 13.373], [-7.355, 6.666, 13.507], [-2.502, 8.254, 13.508], [-1.306, 5.734, 13.574], [3.628, 7.436, 13.56], [-0.089, 3.212, 13.587], [3.061, 2.795, 13.588], [-4.28, 6.236, 13.631], [-0.779, 10.419, 13.644], [-3.017, 3.653, 13.63], [0.407, 7.795, 13.648], [4.847, 4.931, 13.739], [2.042, 7.672, 15.671], [1.428, 3.058, 15.687], [-5.762, 6.381, 15.692], [-4.544, 3.876, 15.696], [0.813, 10.196, 15.713], [3.22, 5.14, 15.734], [0.205, 5.537, 15.732], [-0.372, 0.928, 15.761], [-2.782, 5.991, 15.774], [5.004, 7.256, 15.779], [-1.557, 3.436, 15.791], [-3.952, 8.51, 15.815], [-0.98, 8.07, 15.816], [6.202, 4.714, 15.904], [-0.663, 10.413, 18.008], [-2.468, 8.287, 18.016], [-4.267, 6.179, 17.99], [2.304, 9.982, 17.96], [4.682, 4.935, 18.016], [2.901, 2.809, 17.972], [-7.242, 6.627, 17.951], [3.507, 7.463, 17.955], [1.714, 5.351, 17.975], [-0.074, 3.242, 17.994], [6.486, 7.046, 18.005], [0.528, 7.871, 17.973], [-1.267, 5.753, 17.985], [-3.069, 3.668, 17.985], [6.184, 4.727, 20.236], [-3.963, 8.521, 20.237], [-5.744, 6.413, 20.228], [0.823, 10.212, 20.2], [3.195, 5.127, 20.215], [1.405, 3.023, 20.235], [-0.376, 0.934, 20.229], [2.018, 7.664, 20.216], [0.214, 5.552, 20.224], [-1.571, 3.45, 20.234], [4.996, 7.24, 20.24], [-0.978, 8.079, 20.212], [-2.77, 5.966, 20.244], [-4.549, 3.865, 20.223]]}, "structure_relaxed_in_r2scan": {"lattice_angstrom": [[8.351, 5.905, 0.0], [-8.351, 5.905, 0.0], [2.678, -3.342, 38.455]], "species": ["Mo", "Mo", "Mo", "Mo", "Mo", "Mo", "Mo", "Mo", "Mo", "Mo", "Mo", "Mo", "Mo", "Mo", "Mo", "Mo", "Mo", "Mo", "Mo", "Mo", "Mo", "Mo", "Mo", "Mo", "Mo", "Mo", "Mo", "Mo", "As", "Ga", "Ga", "Sb", "Ga", "Ga", "Sb", "Sb", "Sb", "As", "Ga", "As", "Ga", "As", "As", "Ga", "Ga", "Ga", "Ga", "Ga", "Ga", "Sb", "Sb", "Sb", "Sb", "As", "Ga", "As", "Ga", "As", "Ga", "As", "Ga", "Ga", "Sb", "Ga", "Sb", "Ga", "Sb", "Ga", "Sb", "As", "Ga", "As", "Ga", "As", "Ga", "As", "Ga", "Ga", "Sb", "Ga", "Sb", "Ga", "Sb", "Ga", "Sb", "As", "Ga", "As", "Ga", "As", "Ga", "As", "Ga", "Ga", "Sb", "Ga", "Sb", "Ga", "Sb", "Ga", "Sb", "As", "As", "As", "As", "Ga", "Ga", "Ga", "Ga", "Ga", "Sb", "Ga", "Sb", "Ga", "Ga", "Sb", "Sb", "As", "Ga", "Ga", "As", "Ga", "As", "As", "Ga", "Mo", "Mo", "Mo", "Ga", "Mo", "Mo", "Mo", "Mo", "Mo", "Mo", "Mo", "Mo", "Mo", "Mo", "Mo", "Mo", "Mo", "Mo", "Mo", "Mo", "Mo", "Mo", "Mo", "Mo", "Mo", "Mo", "Mo", "Mo", "Mo", "Mo", "Mo", "Mo", "Mo", "Mo", "Mo", "Mo", "Mo", "Mo", "Mo", "Mo", "Mo", "Mo", "Mo", "Mo", "Mo", "Mo", "Mo", "Mo", "Mo", "Mo", "Mo", "Mo", "Mo", "Mo", "Mo"], "cartesian_positions_angstrom": [[6.174, 5.302, -16.107], [4.992, 7.851, -16.078], [-0.378, 1.492, -16.077], [3.176, 5.728, -16.048], [0.809, 10.76, -16.074], [-1.0, 8.686, -16.039], [-4.551, 4.482, -16.041], [-3.968, 9.09, -16.028], [1.408, 3.61, -16.039], [-2.776, 6.562, -16.04], [-1.562, 4.029, -16.035], [0.223, 6.158, -16.022], [-5.749, 6.972, -16.008], [1.996, 8.25, -15.99], [4.695, 5.509, -13.935], [6.471, 7.588, -13.956], [-0.677, 11.003, -13.914], [-1.265, 6.378, -13.943], [1.104, 1.246, -13.921], [-2.458, 8.934, -13.871], [3.507, 8.042, -13.881], [-3.098, 4.237, -13.839], [2.878, 3.45, -13.836], [2.306, 10.528, -13.836], [0.496, 8.5, -13.808], [-0.131, 3.82, -13.821], [1.693, 5.875, -13.773], [-4.212, 6.846, -13.718], [-1.833, 3.161, -11.924], [0.775, 10.953, -11.748], [3.417, 5.052, -11.698], [6.246, 5.91, -11.695], [-4.557, 5.045, -11.673], [0.024, 5.489, -11.644], [2.007, 7.72, -11.594], [-6.013, 7.796, -11.61], [-2.292, 7.311, -11.578], [0.104, 10.295, -9.399], [-2.037, 3.2, -9.449], [4.088, 4.441, -9.347], [-2.102, 9.034, -9.514], [0.055, 4.537, -9.314], [-4.21, 4.409, -9.314], [2.064, 3.081, -9.232], [2.118, 8.912, -9.194], [-0.02, 11.672, -7.315], [4.225, 5.808, -7.284], [-4.159, 5.84, -7.277], [-0.029, 5.851, -7.238], [6.292, 7.405, -7.409], [-2.094, 7.448, -7.369], [-6.294, 7.324, -7.263], [2.111, 7.299, -7.213], [-4.176, 4.429, -5.22], [2.088, 8.96, -5.22], [0.0, 10.334, -5.22], [-2.088, 8.96, -5.22], [0.0, 4.429, -5.22], [-2.088, 3.055, -5.22], [4.176, 4.429, -5.22], [2.088, 3.055, -5.22], [-4.176, 5.803, -3.132], [2.088, 7.381, -3.132], [0.0, 11.708, -3.132], [-2.088, 7.381, -3.132], [0.0, 5.803, -3.132], [6.264, 7.381, -3.132], [4.176, 5.803, -3.132], [-6.264, 7.381, -3.132], [-4.176, 4.429, -1.044], [2.088, 8.96, -1.044], [0.0, 10.334, -1.044], [-2.088, 8.96, -1.044], [0.0, 4.429, -1.044], [-2.088, 3.055, -1.044], [4.176, 4.429, -1.044], [2.088, 3.055, -1.044], [-4.176, 5.803, 1.044], [2.088, 7.381, 1.044], [0.0, 11.708, 1.044], [-2.088, 7.381, 1.044], [0.0, 5.803, 1.044], [6.264, 7.381, 1.044], [4.176, 5.803, 1.044], [-6.264, 7.381, 1.044], [-4.176, 4.429, 3.132], [2.088, 8.96, 3.132], [0.0, 10.334, 3.132], [-2.088, 8.96, 3.132], [0.0, 4.429, 3.132], [-2.088, 3.055, 3.132], [4.176, 4.429, 3.132], [2.088, 3.055, 3.132], [-4.176, 5.803, 5.22], [2.088, 7.381, 5.22], [0.0, 11.708, 5.22], [-2.088, 7.381, 5.22], [0.0, 5.803, 5.22], [6.264, 7.381, 5.22], [4.176, 5.803, 5.22], [-6.264, 7.381, 5.22], [-0.067, 4.333, 7.239], [4.222, 4.431, 7.272], [0.002, 10.342, 7.272], [-4.11, 4.459, 7.345], [2.114, 3.149, 7.229], [2.124, 9.065, 7.26], [-2.063, 8.959, 7.302], [-2.133, 2.86, 7.482], [-0.027, 5.819, 9.177], [2.115, 7.315, 9.187], [-0.039, 11.857, 9.225], [-6.245, 7.455, 9.254], [4.247, 5.808, 9.339], [-4.14, 5.875, 9.454], [-2.024, 7.504, 9.483], [6.247, 7.456, 9.837], [0.006, 4.822, 11.526], [1.415, 2.586, 11.519], [-0.876, 8.701, 11.543], [0.646, 10.937, 11.538], [1.866, 8.125, 11.592], [3.484, 4.81, 11.649], [-4.017, 4.73, 11.663], [6.483, 7.042, 13.32], [2.294, 10.045, 13.424], [1.681, 5.397, 13.439], [-7.374, 6.662, 13.528], [-2.522, 8.229, 13.53], [-1.351, 5.716, 13.524], [3.617, 7.37, 13.547], [-0.101, 3.212, 13.605], [3.035, 2.819, 13.602], [-4.33, 6.267, 13.65], [-0.754, 10.399, 13.658], [-3.076, 3.56, 13.662], [0.375, 7.766, 13.639], [4.824, 4.893, 13.734], [2.023, 7.635, 15.686], [1.42, 3.066, 15.688], [-5.794, 6.396, 15.73], [-4.564, 3.845, 15.715], [0.815, 10.16, 15.718], [3.205, 5.142, 15.77], [0.182, 5.541, 15.737], [-0.399, 0.913, 15.771], [-2.814, 5.993, 15.769], [4.995, 7.22, 15.785], [-1.583, 3.403, 15.771], [-3.968, 8.511, 15.832], [-1.0, 8.042, 15.83], [6.197, 4.688, 15.891], [-0.677, 10.384, 17.992], [-2.488, 8.269, 18.018], [-4.281, 6.165, 17.976], [2.291, 9.966, 17.94], [4.677, 4.916, 18.008], [2.876, 2.801, 17.982], [-7.25, 6.607, 17.959], [3.491, 7.446, 17.957], [1.7, 5.34, 17.952], [-0.091, 3.234, 17.976], [6.474, 7.026, 18.004], [0.512, 7.865, 17.971], [-1.287, 5.732, 17.965], [-3.079, 3.658, 17.966], [6.171, 4.698, 20.217], [-3.98, 8.509, 20.202], [-5.747, 6.394, 20.193], [0.819, 10.192, 20.18], [3.178, 5.117, 20.188], [1.389, 3.015, 20.207], [-0.377, 0.912, 20.185], [2.006, 7.647, 20.176], [0.204, 5.543, 20.183], [-1.584, 3.443, 20.199], [4.99, 7.218, 20.204], [-0.994, 8.064, 20.184], [-2.776, 5.951, 20.208], [-4.557, 3.839, 20.181]]}}, {"contact_face": "(100)", "contact_strains_percent": [-0.6, -6.3], "area_angstrom2": 74.0, "formula": "As18Ga38Mo65Sb19", "electron_barrier_eV": -0.01, "hole_barrier_eV": 0.42, "interface_energy_J_per_m2": 1.19, "k_mesh": [4, 2, 1], "largest_force_eV_per_angstrom": 0.034, "relaxation_settled": true, "thickest_mixed_layer_angstrom": 0.2, "contact_atoms": 65, "contact_atoms_over_3.6_angstrom_from_the_semiconductors": 35, "structure_from_the_learned_potential": {"lattice_angstrom": [[0.0, 5.905, 0.0], [-12.527, 0.0, 0.0], [0.197, 1.642, 38.398]], "species": ["Mo", "Mo", "Mo", "Mo", "Mo", "Mo", "Mo", "Mo", "Mo", "Mo", "Mo", "Mo", "Mo", "Mo", "Mo", "Mo", "Mo", "Mo", "Mo", "Mo", "Mo", "Mo", "Mo", "Mo", "Ga", "Ga", "Ga", "Mo", "Ga", "Sb", "Sb", "Sb", "As", "As", "As", "Ga", "Ga", "Ga", "Ga", "Ga", "Ga", "Sb", "Sb", "Sb", "As", "Ga", "As", "Ga", "As", "Ga", "Ga", "Sb", "Ga", "Sb", "Ga", "Sb", "As", "Ga", "As", "Ga", "As", "Ga", "Ga", "Sb", "Ga", "Sb", "Ga", "Sb", "As", "Ga", "As", "Ga", "As", "Ga", "Ga", "Sb", "Ga", "Sb", "Ga", "Sb", "As", "As", "As", "Ga", "Ga", "Ga", "Ga", "Ga", "Ga", "Sb", "Sb", "Sb", "Sb", "As", "As", "Ga", "Ga", "Ga", "Ga", "As", "Mo", "Mo", "Mo", "Mo", "Mo", "Mo", "Mo", "Mo", "Mo", "Mo", "Mo", "Mo", "Mo", "Mo", "Mo", "Mo", "Mo", "Mo", "Mo", "Mo", "Mo", "Mo", "Mo", "Mo", "Mo", "Mo", "Mo", "Mo", "Mo", "Mo", "Mo", "Mo", "Mo", "Mo", "Mo", "Mo", "Mo", "Mo", "Mo", "Mo"], "cartesian_positions_angstrom": [[-9.721, 3.388, -16.812], [-6.588, 3.388, -16.805], [-9.72, 0.443, -16.807], [-0.328, 0.433, -16.812], [-3.458, 0.433, -16.802], [-0.328, 3.392, -16.805], [-6.59, 0.444, -16.797], [-3.458, 3.393, -16.798], [-8.157, 4.871, -15.205], [-11.278, 1.913, -15.195], [-1.896, 1.912, -15.184], [-11.294, 4.868, -15.177], [-5.024, 1.914, -15.169], [-1.898, 4.866, -15.171], [-5.018, 4.867, -15.165], [-8.151, 1.915, -15.153], [-9.738, 3.423, -13.617], [-6.565, 3.436, -13.605], [-9.734, 0.405, -13.598], [-0.342, 0.44, -13.602], [-6.564, 0.395, -13.578], [-3.438, 0.439, -13.582], [-0.346, 3.343, -13.569], [-3.434, 3.352, -13.554], [-8.15, 1.94, -12.165], [-11.368, 4.855, -12.017], [-4.914, 4.868, -11.951], [-1.76, 4.832, -11.961], [-8.158, 4.894, -11.912], [-11.171, 1.887, -11.72], [-5.16, 1.903, -11.683], [-1.915, 1.831, -11.646], [0.004, 4.634, -9.466], [-8.316, 4.288, -9.425], [-4.187, 4.569, -9.388], [-2.078, 3.238, -9.356], [-10.529, 3.058, -9.335], [-6.135, 3.008, -9.31], [-8.349, 5.722, -7.359], [-0.015, 5.844, -7.285], [-4.158, 5.84, -7.266], [-2.085, 1.535, -7.344], [-10.422, 1.437, -7.294], [-6.277, 1.415, -7.27], [-8.351, 4.429, -5.22], [-10.439, 3.055, -5.22], [-4.176, 4.429, -5.22], [-6.264, 3.055, -5.22], [-12.527, 4.429, -5.22], [-2.088, 3.055, -5.22], [-8.351, 5.803, -3.132], [-10.439, 1.476, -3.132], [-4.176, 5.803, -3.132], [-6.264, 1.476, -3.132], [-12.527, 5.803, -3.132], [-2.088, 1.476, -3.132], [-8.351, 4.429, -1.044], [-10.439, 3.055, -1.044], [-4.176, 4.429, -1.044], [-6.264, 3.055, -1.044], [-12.527, 4.429, -1.044], [-2.088, 3.055, -1.044], [-8.351, 5.803, 1.044], [-10.439, 1.476, 1.044], [-4.176, 5.803, 1.044], [-6.264, 1.476, 1.044], [-12.527, 5.803, 1.044], [-2.088, 1.476, 1.044], [-8.351, 4.429, 3.132], [-10.439, 3.055, 3.132], [-4.176, 4.429, 3.132], [-6.264, 3.055, 3.132], [-12.527, 4.429, 3.132], [-2.088, 3.055, 3.132], [-8.351, 5.803, 5.22], [-10.439, 1.476, 5.22], [-4.176, 5.803, 5.22], [-6.264, 1.476, 5.22], [-12.527, 5.803, 5.22], [-2.088, 1.476, 5.22], [-8.342, 4.341, 7.218], [-4.171, 4.409, 7.324], [-0.021, 4.499, 7.345], [-10.488, 3.118, 7.25], [-2.085, 3.106, 7.266], [-6.227, 2.98, 7.377], [-8.492, 5.835, 9.132], [-3.988, 5.74, 9.412], [-0.012, 5.897, 9.442], [-10.447, 1.649, 9.403], [-6.238, 1.292, 9.422], [-2.102, 1.656, 9.445], [-9.401, 4.971, 11.674], [-0.059, 5.056, 11.837], [-3.41, 5.011, 11.834], [-3.218, 2.101, 11.946], [-6.392, 2.062, 11.972], [-9.559, 2.056, 11.981], [-0.133, 2.084, 12.098], [-6.415, 5.013, 12.118], [-1.698, 0.511, 13.505], [-1.694, 3.653, 13.501], [-4.784, 3.549, 13.536], [-11.108, 3.599, 13.55], [-11.11, 0.537, 13.551], [-4.764, 0.569, 13.566], [-7.959, 3.509, 13.591], [-7.972, 0.584, 13.605], [-0.13, 2.083, 15.1], [-3.247, 2.083, 15.136], [-6.381, 5.024, 15.136], [-9.531, 2.076, 15.156], [-9.523, 5.027, 15.158], [-6.386, 2.069, 15.166], [-3.253, 5.033, 15.178], [-0.129, 5.035, 15.179], [-1.69, 0.615, 16.763], [-4.823, 3.55, 16.766], [-1.69, 3.547, 16.766], [-11.088, 0.61, 16.77], [-11.088, 3.547, 16.77], [-4.824, 0.605, 16.774], [-7.953, 3.55, 16.779], [-7.953, 0.6, 16.782], [-0.128, 2.08, 18.356], [-9.523, 2.077, 18.362], [-6.387, 2.077, 18.363], [-3.256, 2.079, 18.36], [-0.126, 5.031, 18.358], [-9.52, 5.03, 18.358], [-6.388, 5.03, 18.358], [-3.26, 5.031, 18.361], [-1.694, 0.602, 19.994], [-11.09, 0.602, 20.004], [-7.955, 0.603, 20.002], [-4.822, 0.602, 20.013], [-1.696, 3.555, 20.006], [-11.087, 3.555, 19.997], [-7.955, 3.556, 20.01], [-4.827, 3.555, 20.006]]}, "structure_relaxed_in_r2scan": {"lattice_angstrom": [[0.0, 5.905, 0.0], [-12.527, 0.0, 0.0], [0.306, 1.637, 38.445]], "species": ["Mo", "Mo", "Mo", "Mo", "Mo", "Mo", "Mo", "Mo", "Mo", "Mo", "Mo", "Mo", "Mo", "Mo", "Mo", "Mo", "Mo", "Mo", "Mo", "Mo", "Mo", "Mo", "Mo", "Mo", "Ga", "Ga", "Ga", "Mo", "Ga", "Sb", "Sb", "Sb", "As", "As", "As", "Ga", "Ga", "Ga", "Ga", "Ga", "Ga", "Sb", "Sb", "Sb", "As", "Ga", "As", "Ga", "As", "Ga", "Ga", "Sb", "Ga", "Sb", "Ga", "Sb", "As", "Ga", "As", "Ga", "As", "Ga", "Ga", "Sb", "Ga", "Sb", "Ga", "Sb", "As", "Ga", "As", "Ga", "As", "Ga", "Ga", "Sb", "Ga", "Sb", "Ga", "Sb", "As", "As", "As", "Ga", "Ga", "Ga", "Ga", "Ga", "Ga", "Sb", "Sb", "Sb", "Sb", "As", "As", "Ga", "Ga", "Ga", "Ga", "As", "Mo", "Mo", "Mo", "Mo", "Mo", "Mo", "Mo", "Mo", "Mo", "Mo", "Mo", "Mo", "Mo", "Mo", "Mo", "Mo", "Mo", "Mo", "Mo", "Mo", "Mo", "Mo", "Mo", "Mo", "Mo", "Mo", "Mo", "Mo", "Mo", "Mo", "Mo", "Mo", "Mo", "Mo", "Mo", "Mo", "Mo", "Mo", "Mo", "Mo"], "cartesian_positions_angstrom": [[-9.801, 3.351, -16.823], [-6.67, 3.351, -16.82], [-9.801, 0.391, -16.825], [-0.405, 0.386, -16.835], [-3.54, 0.385, -16.831], [-0.407, 3.345, -16.82], [-6.669, 0.392, -16.818], [-3.54, 3.344, -16.82], [-8.238, 4.83, -15.177], [-11.358, 1.87, -15.238], [-1.974, 1.868, -15.219], [-11.389, 4.822, -15.199], [-5.109, 1.871, -15.231], [-1.977, 4.804, -15.202], [-5.087, 4.822, -15.198], [-8.234, 1.876, -15.158], [-9.87, 3.409, -13.612], [-6.601, 3.418, -13.603], [-9.863, 0.376, -13.614], [-0.434, 0.432, -13.62], [-6.608, 0.371, -13.602], [-3.511, 0.426, -13.619], [-0.385, 3.274, -13.539], [-3.573, 3.28, -13.528], [-8.236, 1.903, -12.253], [-11.514, 4.873, -11.931], [-4.953, 4.887, -11.884], [-1.954, 4.804, -12.096], [-8.246, 4.872, -11.919], [-11.199, 1.869, -11.654], [-5.3, 1.87, -11.629], [-1.984, 1.789, -11.601], [0.053, 4.616, -9.429], [-8.318, 4.28, -9.455], [-4.19, 4.588, -9.383], [-2.058, 3.252, -9.355], [-10.533, 3.054, -9.295], [-6.117, 3.038, -9.28], [-8.338, 5.694, -7.374], [0.008, 5.848, -7.274], [-4.153, 5.856, -7.26], [-2.069, 1.544, -7.346], [-10.394, 1.424, -7.286], [-6.283, 1.413, -7.277], [-8.351, 4.429, -5.22], [-10.439, 3.055, -5.22], [-4.176, 4.429, -5.22], [-6.264, 3.055, -5.22], [-12.527, 4.429, -5.22], [-2.088, 3.055, -5.22], [-8.351, 5.803, -3.132], [-10.439, 1.476, -3.132], [-4.176, 5.803, -3.132], [-6.264, 1.476, -3.132], [-12.527, 5.803, -3.132], [-2.088, 1.476, -3.132], [-8.351, 4.429, -1.044], [-10.439, 3.055, -1.044], [-4.176, 4.429, -1.044], [-6.264, 3.055, -1.044], [-12.527, 4.429, -1.044], [-2.088, 3.055, -1.044], [-8.351, 5.803, 1.044], [-10.439, 1.476, 1.044], [-4.176, 5.803, 1.044], [-6.264, 1.476, 1.044], [-12.527, 5.803, 1.044], [-2.088, 1.476, 1.044], [-8.351, 4.429, 3.132], [-10.439, 3.055, 3.132], [-4.176, 4.429, 3.132], [-6.264, 3.055, 3.132], [-12.527, 4.429, 3.132], [-2.088, 3.055, 3.132], [-8.351, 5.803, 5.22], [-10.439, 1.476, 5.22], [-4.176, 5.803, 5.22], [-6.264, 1.476, 5.22], [-12.527, 5.803, 5.22], [-2.088, 1.476, 5.22], [-8.347, 4.329, 7.2], [-4.178, 4.387, 7.277], [-0.031, 4.507, 7.346], [-10.499, 3.112, 7.278], [-2.086, 3.082, 7.298], [-6.236, 2.992, 7.36], [-8.437, 5.837, 9.083], [-4.053, 5.718, 9.35], [-0.009, 5.912, 9.471], [-10.384, 1.619, 9.408], [-6.239, 1.339, 9.408], [-2.156, 1.625, 9.473], [-9.351, 4.88, 11.605], [-0.089, 5.023, 11.901], [-3.362, 4.97, 11.846], [-3.202, 2.036, 11.934], [-6.363, 2.001, 11.949], [-9.499, 1.99, 11.937], [-0.128, 2.022, 12.17], [-6.356, 4.895, 11.948], [-1.697, 0.48, 13.592], [-1.683, 3.617, 13.517], [-4.762, 3.492, 13.551], [-11.062, 3.576, 13.526], [-11.048, 0.478, 13.573], [-4.766, 0.495, 13.578], [-7.928, 3.463, 13.582], [-7.938, 0.484, 13.586], [-0.096, 2.028, 15.107], [-3.226, 2.023, 15.13], [-6.356, 4.959, 15.156], [-9.502, 2.012, 15.136], [-9.498, 4.967, 15.189], [-6.368, 2.001, 15.133], [-3.23, 4.977, 15.202], [-0.104, 4.982, 15.209], [-1.668, 0.56, 16.792], [-4.801, 3.493, 16.774], [-1.668, 3.497, 16.773], [-11.057, 0.555, 16.783], [-11.053, 3.497, 16.773], [-4.801, 0.547, 16.781], [-7.93, 3.491, 16.785], [-7.929, 0.541, 16.778], [-0.097, 2.032, 18.366], [-9.495, 2.027, 18.378], [-6.363, 2.024, 18.373], [-3.236, 2.029, 18.372], [-0.099, 4.984, 18.379], [-9.493, 4.981, 18.38], [-6.366, 4.978, 18.373], [-3.235, 4.982, 18.377], [-1.667, 0.546, 20.009], [-11.062, 0.547, 20.025], [-7.93, 0.55, 20.029], [-4.798, 0.547, 20.025], [-1.666, 3.499, 20.021], [-11.054, 3.503, 20.011], [-7.928, 3.498, 20.039], [-4.804, 3.5, 20.014]]}}], "notes_on_the_results": {"notes": ["at electron barriers under 0.19 eV the Fermi level is inside r²SCAN's own conduction band, whose electrons may hold the barrier up", "the search could add or remove atoms at the chemical potentials given, as if from a reservoir, and the interface energy includes what that gained; had the two crystals been their only source, with pure elements left over or the alloy's proportions shifted, the same cells would give 1.36 J/m², or less if those elements reacted in turn"]}, "run_times": ["structure search with the learned potential PET-MAD, 5 runs (97 to 180 atoms): 404 to 851 s each on 16 vCPUs (AMD EPYC, Intel Xeon).", "r²SCAN relaxation in our DFT code, 2 runs (140 to 172 atoms): 583 to 614 s each on 16 vCPUs (Intel Xeon).", "r²SCAN single point in our DFT code (172 atoms): 274 s on 60 vCPUs (AMD EPYC).", "r²SCAN relaxation in our DFT code (180 atoms): 380 s on 60 vCPUs (AMD EPYC).", "r²SCAN single point in our DFT code (180 atoms): 287 s on 60 vCPUs (AMD EPYC).", "r²SCAN single point in our DFT code (140 atoms): 148 s on 16 vCPUs (Intel Xeon)."]}